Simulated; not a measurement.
{"formula": "Ba3Zr2S7", "space_group": "P4_2/mnm", "property": "an insulator's band gap by Slater's half-occupation idea, a semilocal stand-in for GW", "method": {"name": "the DFT-1/2 method, starting from the crystal as relaxed in r²SCAN+rVV10", "program": "VASP 6.6.1; Quantum ESPRESSO 7.5 for the free atoms' tabulated potentials", "run_in": "PBEsol-1/2", "in_general": "Ferreira, Marques and Teles's method (2008) adds to PBEsol the change in an atom's potential on losing half an electron, cut off to give the widest gap. It is self-consistent, without spin–orbit coupling. Against Tran and Blaha's measured gaps (2017), ours average 0.3 eV too wide for 32 semiconductors (at worst 1.0), and too narrow for five wide-gap oxides (0.5), seven wide-gap halides (1.0), and copper(I) oxide and halides (0.9). Quantum ESPRESSO's atomic code gives that change in the potential, and VASP the levels. Our own scripts trim the change, add it to the PAW data, choose the shells and radii, and find the band edges.", "caveats": ["Its base functional and its rule for d shells were kept here partly because the alternatives overshot measured gaps further, and this crystal may have been among those compared."]}, "structure": {"cell": {"a": 7.094, "c": 25.373}, "sites": [["Ba", "4f", 0.2455, 0.2455, 0], ["Ba", "8j", 0.2624, 0.2624, 0.1813], ["Zr", "8j", 0.2506, 0.2506, 0.4002], ["S", "4e", 0, 0, 0.1111], ["S", "4e", 0, 0, 0.4176], ["S", "4g", 0.2087, 0.7913, 0], ["S", "8h", 0, 0.5, 0.0956], ["S", "8j", 0.2174, 0.2174, 0.3019]], "relaxed_in": "r²SCAN+rVV10", "starting_structure": "a measured one from the Crystallography Open Database"}, "values": {"band_gap_in_PBEsol-1/2_in_eV": 1.85, "excess_of_the_least_direct_gap_over_the_band_gap_in_PBEsol-1/2_in_eV": 0.05}, "notes_on_the_results": {"notes": ["Band gap in PBEsol-1/2, by VASP, on the structure that r²SCAN+rVV10 gave: 1.85 eV, indirect, from M to Γ. The least direct gap is 1.89 eV, at Γ.", "In plain PBEsol, the valence top's projection on the atoms' orbitals is 95% S p. Half an electron was taken from S 3p.", "The radius was scanned on a coarser k-mesh, where plain PBEsol gives a gap of 0.72 eV. With S 3p's potential cut off at 1.57, 1.83 and 2.14 Å, the gap is 1.70, 1.84 and 1.62 eV, so 1.80 Å was taken, at the peak of a curve through those.", "With the correction, the projection is 97% S p at the valence top, and 85% Zr d and 12% S d at the conduction bottom.", "Band gap in r²SCAN+rVV10 itself, by our DFT code in the ground state: 1.09 eV, indirect, from M to Γ."]}, "run_times": {"this_calculation": ["VASP, PBEsol-1/2 ground state and band-edge search, with the coarser runs that choose the correction (48 atoms, 16 k-points): 67 min on 16 vCPUs (AMD EPYC)."]}}